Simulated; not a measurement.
{"reaction": "Co(guan)3 → Co(guan)2 + guan", "what": "Loss of guan from tris(N,N'-diisopropyl-2-dimethylamidoguanidinato)cobalt as a radical, in the gas", "ligands": {"guan": "N,N'-diisopropyl-2-dimethylamidoguanidinato"}, "about": "Each species is calculated as one uncharged molecule in vacuum, in its lowest form found, whatever its form in a real solid, liquid or vapour. Molecules are chosen to fill series, and some have never been made.", "series": ["Loss of guan from M(guan)3 as a radical, in the gas", "Loss of X from CoX3 as a radical, in the gas"], "method": {"program": "The DFT code, in Gaussian basis sets, with all electrons and scalar relativity (X2C).", "structures": "Shapes, conformers and spins were searched with the learned potential OrbMol-v2. The lowest few of each spin were then relaxed in PBE0-D3(BJ), which also gave the harmonic vibrations. That used x2c-TZVPPall on C and H, and the energies' basis on other atoms.", "energies": "Single points on those structures, each with a search for lower electronic states, in x2c-TZVPPall (quadruple zeta from K on) with added diffuse functions, and with no counterpoise correction. Open shells are unrestricted, and so is a singlet where that lowers it. Each species has the spin that is lowest in ωB97M-V, which is the main method. ωB97M(2) is a double hybrid. Its second-order term can fail badly for a partly filled d shell, above all in the first row.", "thermal_terms": "An ideal gas at 1 bar, of rigid rotors with PBE0-D3(BJ)'s unscaled harmonic vibrations. The entropy of modes under about 100 cm⁻¹ is damped by Grimme's formula. Only one conformer counts, so entropies and free energies of floppy molecules are rough. All the methods share these terms, and the spin–orbit shift.", "charges_and_bond_orders": "Intrinsic charges and spin populations come from the DFT code's own form of intrinsic atomic orbitals, and bond orders are Wiberg–Mayer indices in similar orbitals.", "spin_orbit_coupling": "Only degenerate radicals' first-order lowering is counted, from their PBE0 orbitals, or for a free atom from the DFT code's built-in PBE atom."}, "check_against_measurements": "This reaction counts as unchecked, as the check had too few cases like it. On 30 measured transition metals' bond enthalpies (nearly all to F, Cl or methyl, and none of them to Zr or Hf), ωB97M-V is off by a mean of 18 kJ/mol (4.8%), and passes the marks that were set beforehand.", "check_of_the_search": "Of 139 random reactions that were searched again, with 2.5 times the effort and other random starts, 0 of 263 species and 2 of 32 saddles came out over 4 kJ/mol lower. The largest fall in a barrier was 41 kJ/mol (13%). The reaction enthalpies moved by a mean of 0.1 kJ/mol (0.04%). That leaves out 1 whose repeat hadn't ended.", "doubts": ["Some of these results are doubtful; see the notes after them."], "products_less_reactants": {"enthalpy_at_298_K_kJ_per_mol": {"ωB97M-V": 141.0, "PBE0-D3(BJ)": 103.2, "r²SCAN-D4": 156.4, "ωB97M(2)": 215.3}, "agreement": "The 4 values agree on its sign. They span 112 kJ/mol, or 80% of ωB97M-V's.", "its_parts_kJ_per_mol": {"ωB97M-V electronic energy": 157.4, "spin–orbit shift": 0.0, "PBE0-D3(BJ) zero-point energy": -21.6, "heating to 298 K": 5.2}, "PBE0-D3(BJ)_entropy_at_298_K_J_per_mol_K": 292, "ωB97M-V_Gibbs_energy_at_1_bar_kJ_per_mol": {"298 K": 54, "500 K": -2, "700 K": -55}, "D3(BJ)_dispersion's_part_of_PBE0's_value_kJ_per_mol": 99.1}, "the_broken_bond_in_PBE0-D3(BJ)": {"ligand": "guan", "binds": "by 2 of its 2 possible donor atoms", "distances_Å": {"Co–N": [1.959, 1.971]}, "sum_of_those_bonds'_orders": 0.84, "ligand's_intrinsic_charge_e": -0.4, "ligand's_Bader_charge_e": -0.45, "electronic_energy_to_part_the_unrelaxed_fragments_kJ_per_mol": 319, "their_relaxation_afterwards_kJ_per_mol": {"the rest": -135, "the ligand": -64}}, "ceilings_on_the_rate": {"method": "A rough ceiling, as no path was searched: the equilibrium constant, times the rate at which the two products would rejoin if every collision of hard spheres 5 Å across did so, and at most kT/h. A barrier to rejoining, a change of spin or the need to line up makes the real rate lower, perhaps by powers of ten. It's the forward rate alone, in the high-pressure limit, so a small molecule at a reactor's pressure can be far slower, and a surface far faster. The rates aren't checked against measurements, and an error of 10 kJ/mol changes one 8-fold at 300 °C. The methods share their entropies, whose error can be tenfold too, and isn't in the spread.", "200 °C": {"log10_of_the_rate_per_s": {"ωB97M-V": 8.9, "PBE0-D3(BJ)": 13.0, "r²SCAN-D4": 7.2, "ωB97M(2)": 0.7}, "spread_across_methods_in_powers_of_ten": 12.3, "at the cap that kT/h sets": ["PBE0-D3(BJ)"], "in_ωB97M-V": {"set_by": "the products' parting", "ΔH_kJ_per_mol": 140, "log10_of_the_prefactor_of_exp(−ΔH/RT)_per_s": 24.4}}, "300 °C": {"log10_of_the_rate_per_s": {"ωB97M-V": 11.5, "PBE0-D3(BJ)": 13.1, "r²SCAN-D4": 10.1, "ωB97M(2)": 4.7}, "spread_across_methods_in_powers_of_ten": 8.4, "at the cap that kT/h sets": ["PBE0-D3(BJ)"], "in_ωB97M-V": {"set_by": "the products' parting", "ΔH_kJ_per_mol": 139, "log10_of_the_prefactor_of_exp(−ΔH/RT)_per_s": 24.1}}, "400 °C": {"log10_of_the_rate_per_s": {"ωB97M-V": 13.1, "PBE0-D3(BJ)": 13.1, "r²SCAN-D4": 12.0, "ωB97M(2)": 7.4}, "spread_across_methods_in_powers_of_ten": 5.7, "at the cap that kT/h sets": ["ωB97M-V", "PBE0-D3(BJ)"]}}, "species": [{"species": "Co(guan)3", "name": "tris(N,N'-diisopropyl-2-dimethylamidoguanidinato)cobalt", "formula": "C27H60CoN9", "spin": "singlet", "spins_tried": ["singlet", "triplet", "quintet"], "starts_relaxed": {"by the learned potential": 162, "by DFT, until clearly higher": 4}, "in_PBE0-D3(BJ)": {"bonds_to_the_centre": [{"ligand": "guan", "count": 1, "binds": "by 2 of its 2 possible donor atoms", "distances_Å": {"Co–N": [1.959, 1.971]}, "sum_of_those_bonds'_orders": 0.84, "ligand's_intrinsic_charge_e": -0.4}, {"ligand": "guan", "count": 1, "binds": "by 2 of its 2 possible donor atoms", "distances_Å": {"Co–N": [1.924, 1.996]}, "sum_of_those_bonds'_orders": 0.85, "ligand's_intrinsic_charge_e": -0.39}, {"ligand": "guan", "count": 1, "binds": "by 2 of its 2 possible donor atoms", "distances_Å": {"Co–N": [1.947, 1.978]}, "sum_of_those_bonds'_orders": 0.84, "ligand's_intrinsic_charge_e": -0.39}], "angles_degrees": {"N–Co–N": [67, 91, 94, 96, 99, 100, 101, 103, 105, 161, 162, 163]}, "centre's_charge_e": {"intrinsic": 1.18, "Bader": 1.33}, "dipole_moment_D": 0.4, "highest_filled_level_eV": -5.15, "orbital_gap_eV": 4.89, "zero_point_energy_kJ_per_mol": 2294.8, "entropy_at_298_K_J_per_mol_K": 1059, "strongest_harmonic_infrared_bands_[cm⁻¹,km/mol]": [[1565, 322], [1582, 771], [1592, 667], [1604, 253], [2993, 476]], "atoms_Å": "Co 0.000 0.000 0.000; C -2.533 2.830 1.382; C -1.038 2.857 1.062; C -0.877 3.520 -0.299; N -0.436 1.545 1.124; C 0.424 1.157 2.050; N 0.679 1.840 3.231; C -0.372 2.327 4.079; C 2.012 2.050 3.720; N 1.033 0.046 1.678; C 1.710 -0.847 2.585; C 3.098 -1.179 2.056; C 0.912 -2.115 2.857; H -3.075 2.330 0.577; H -2.925 3.847 1.465; H -2.753 2.301 2.309; H -0.537 3.489 1.807; H 0.162 3.601 -0.608; H -1.405 2.928 -1.046; H -1.310 4.522 -0.277; H -0.262 1.918 5.091; H -1.338 2.012 3.696; H -0.372 3.422 4.160; H 2.203 3.121 3.858; H 2.739 1.671 3.007; H 2.182 1.554 4.685; H 1.827 -0.342 3.549; H 3.020 -1.620 1.061; H 3.710 -0.279 1.969; H 3.616 -1.885 2.708; H 1.444 -2.755 3.566; H -0.066 -1.870 3.271; H 0.758 -2.674 1.936; C 1.515 -3.946 -0.412; C 0.987 -2.840 -1.323; C 2.146 -2.126 -1.986; N 0.140 -1.883 -0.646; C -0.969 -2.190 0.005; N -1.624 -3.413 -0.024; C -1.793 -4.148 -1.243; C -1.884 -4.129 1.192; N -1.378 -1.145 0.702; C -2.702 -0.796 1.160; C -2.781 -0.803 2.683; C -3.871 -1.563 0.553; H 2.079 -4.676 -0.997; H 2.181 -3.534 0.347; H 0.708 -4.471 0.098; H 0.419 -3.328 -2.126; H 2.764 -2.838 -2.537; H 1.789 -1.362 -2.674; H 2.763 -1.631 -1.240; H -1.059 -4.955 -1.375; H -2.791 -4.601 -1.254; H -1.726 -3.475 -2.097; H -1.234 -5.010 1.287; H -2.922 -4.478 1.235; H -1.700 -3.481 2.046; H -2.826 0.245 0.853; H -1.952 -0.233 3.102; H -3.719 -0.358 3.025; H -2.728 -1.820 3.079; H -3.937 -2.588 0.914; H -3.815 -1.587 -0.536; H -4.799 -1.057 0.829; C 3.680 0.945 -1.488; C 2.423 1.771 -1.227; C 2.633 2.513 0.086; N 1.219 0.969 -1.220; C 0.263 1.063 -2.122; N 0.407 1.685 -3.350; C -0.628 2.501 -3.914; C 1.516 1.408 -4.218; N -0.867 0.530 -1.660; C -1.851 -0.207 -2.423; C -3.157 0.559 -2.607; C -1.350 -0.806 -3.732; H 3.836 0.243 -0.668; H 4.554 1.598 -1.543; H 3.626 0.371 -2.412; H 2.325 2.517 -2.027; H 2.783 1.789 0.884; H 1.785 3.138 0.356; H 3.521 3.145 0.018; H -1.127 2.027 -4.769; H -1.375 2.728 -3.159; H -0.200 3.447 -4.266; H 2.184 0.689 -3.754; H 1.162 0.978 -5.165; H 2.090 2.312 -4.455; H -2.100 -1.060 -1.786; H -3.058 1.382 -3.316; H -3.488 0.969 -1.652; H -3.941 -0.106 -2.981; H -1.152 -0.052 -4.493; H -0.433 -1.371 -3.563; H -2.102 -1.488 -4.137"}}, {"species": "Co(guan)2", "name": "bis(N,N'-diisopropyl-2-dimethylamidoguanidinato)cobalt", "formula": "C18H40CoN6", "spin": "quartet", "⟨S²⟩_in_ωB97M-V": 3.759, "spins_tried": ["doublet", "quartet"], "electronic_energies_of_other_low_spins_over_this_one_kJ_per_mol": {"doublet": {"ωB97M-V": 33.2, "PBE0-D3(BJ)": 36.7, "r²SCAN-D4": 13.2, "ωB97M(2)": -4.0}}, "starts_relaxed": {"by the learned potential": 142, "by DFT, until clearly higher": 4}, "in_PBE0-D3(BJ)": {"bonds_to_the_centre": [{"ligand": "guan", "count": 2, "binds": "by 2 of its 2 possible donor atoms", "distances_Å": {"Co–N": [2.016, 2.016]}, "sum_of_those_bonds'_orders": 0.69, "ligand's_intrinsic_charge_e": -0.6}], "angles_degrees": {"N–Co–N": [66, 129, 139, 140]}, "centre's_charge_e": {"intrinsic": 1.19, "Bader": 1.2}, "centre's_intrinsic_spin_population": 2.66, "dipole_moment_D": 0.12, "highest_filled_level_eV": -5.42, "orbital_gap_eV": 5.17, "zero_point_energy_kJ_per_mol": 1520.8, "entropy_at_298_K_J_per_mol_K": 838, "strongest_harmonic_infrared_bands_[cm⁻¹,km/mol]": [[1224, 262], [1528, 1055], [1582, 826], [3008, 212], [3119, 234]], "atoms_Å": "Co 0.000 0.000 0.000; C -0.637 2.611 -2.698; C 0.664 2.486 -1.913; C 0.675 3.428 -0.722; N 0.862 1.139 -1.423; C 1.017 0.074 -2.210; N 1.571 0.131 -3.464; C 2.682 0.995 -3.759; C 1.174 -0.772 -4.509; N 0.562 -1.038 -1.634; C 1.060 -2.372 -1.897; C 2.573 -2.466 -1.738; C 0.359 -3.325 -0.946; H -0.776 3.627 -3.074; H -0.645 1.928 -3.550; H -1.486 2.362 -2.058; H 1.481 2.793 -2.577; H 0.527 4.463 -1.036; H 1.621 3.355 -0.184; H -0.124 3.161 -0.025; H 3.485 0.413 -4.224; H 3.069 1.423 -2.836; H 2.414 1.808 -4.444; H 1.106 -0.221 -5.452; H 0.192 -1.183 -4.288; H 1.881 -1.599 -4.654; H 0.809 -2.694 -2.916; H 3.090 -1.795 -2.427; H 2.860 -2.188 -0.721; H 2.923 -3.484 -1.927; H 0.601 -3.069 0.089; H 0.667 -4.357 -1.126; H -0.723 -3.255 -1.061; C -3.527 0.059 -0.524; C -3.055 0.434 0.869; C -3.094 1.945 1.073; N -1.719 -0.092 1.049; C -1.045 -0.039 2.198; N -1.645 -0.038 3.432; C -1.063 0.639 4.558; C -2.811 -0.835 3.703; N 0.271 0.022 1.997; C 1.273 -0.475 2.916; C 2.630 -0.320 2.251; C 1.028 -1.927 3.310; H -2.854 0.481 -1.275; H -3.525 -1.024 -0.651; H -4.534 0.434 -0.714; H -3.759 -0.013 1.582; H -2.443 2.438 0.347; H -4.107 2.335 0.946; H -2.749 2.213 2.074; H -0.368 1.400 4.210; H -0.536 -0.040 5.241; H -1.855 1.137 5.124; H -2.638 -1.446 4.596; H -3.706 -0.227 3.879; H -2.999 -1.507 2.868; H 1.298 0.123 3.836; H 2.672 -0.923 1.340; H 2.802 0.719 1.968; H 3.433 -0.643 2.916; H 1.034 -2.562 2.421; H 1.804 -2.283 3.992; H 0.061 -2.049 3.802"}}, {"species": "guan", "name": "the neutral radical of the N,N'-diisopropyl-2-dimethylamidoguanidinato ligand", "formula": "C9H20N3", "smiles": "CC(C)[N]C(=NC(C)C)N(C)C", "spin": "doublet", "⟨S²⟩_in_ωB97M-V": 0.786}], "notes_on_the_results": {"doubts": ["Without the double hybrid the functionals' values of the reaction energy still span 53 kJ/mol, and no CCSD(T) decides between them.", "The reaction energy by ωB97M(2) lies 59 kJ/mol outside the range of ωB97M-V, PBE0-D3(BJ) and r²SCAN-D4. Either side may be wrong, as where one determinant describes a species badly.", "The methods disagree on the spin of Co(guan)2: the doublet is lower in ωB97M(2). Every value is for the quartet."]}, "run_times": ["search over shapes, conformers and spins, with the learned potential OrbMol-v2, 3 runs (32 to 97 atoms): 256 to 11,587 s each on 4 vCPUs (AMD EPYC).", "PBE0-D3(BJ) relaxations and vibrations, in the DFT code (97 atoms): 510 s on one H200.", "single points in four functionals, with PBE0's charges and bond orders, in the DFT code (97 atoms): 300 s on one H200.", "PBE0-D3(BJ) relaxations and vibrations, in the DFT code (65 atoms): 8,366 s on 32 vCPUs (AMD EPYC).", "single points in four functionals, with PBE0's charges and bond orders, in the DFT code, 2 runs (65 atoms): 1,749 to 2,377 s each on 32 vCPUs (AMD EPYC).", "PBE0-D3(BJ) relaxations and vibrations, in the DFT code (32 atoms): 231 s on 16 vCPUs (AMD EPYC).", "single points in four functionals, with PBE0's charges and bond orders, in the DFT code (32 atoms): 90 s on 16 vCPUs (AMD EPYC).", "PBE0-D3(BJ) single points of the two unrelaxed fragments, in the DFT code (65 atoms): 135 s on 32 vCPUs (Intel Xeon)."]}